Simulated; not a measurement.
{"formula": "Rb2TbYO4", "space_group": "P-3m1", "property": "point defect", "of": {"defect": "Gd on Tb's site"}, "method": {"name": "r²SCAN supercell at one k-point, searched from several starting structures in PBEsol, corrected for its size, and set against HSE06's band edges, with the 4f electrons of Gd held in the core, as many as Gd³⁺ has, but put in the valence for a final correction to the energy", "program": "VASP 6.6.1, with our DFT code for the band edges and the permittivity, and pydefect 0.10.1 for the correction", "known_error": "This sort of defect wasn't checked systematically, but donors' levels deeper than 0.1 eV were 0.4 eV from measured ones on average, and anion vacancies' 0.6 eV; any level at which the 4f shell of Gd gains or loses an electron is missing, and so is any charge that needs one; formation energies were 0.5 eV off for Schottky and Frenkel pairs, nearly all in halides, and a like calculation of neutral oxygen vacancies was 0.8 eV off. The correction for Gd's 4f electrons hasn't been checked against measurement."}, "notes": ["Charges from +2 to −2 were calculated, in a supercell of 72 atoms whose images lie 10.5 Å apart. There, at one mean-value k-point, away from Γ, VASP relaxed 14 defect structures with PBEsol, and then, with r²SCAN, the best at each charge that the defect held. A relaxation stops, often at its first step in the second functional, once it is predicted to gain under 4 meV more in the first or 8 meV in the second, and that gain is counted. One that runs out of steps may have up to 50 meV left. The size correction (after Kumagai and Oba) uses a static permittivity of 9.9 to 15.9 by axis.", "Aligned by the mean electrostatic potential, HSE06's valence-band top lies 0.73 eV below r²SCAN's, and its conduction-band bottom 0.26 eV above r²SCAN's, whose gap is 4.32 eV with the supercell's settings. The 4f electrons of Tb are held in the core, so any band edge, level or trapping that they would bring is left out. Unless it is said below, a deep level stays put while those edges move, so its depth changes by that edge's shift.", "The competing phases have Tb only as trivalent, so a real phase with another valence could raise the defect's least cost.", "O₂ is taken as no richer than at 1000 K and 1 bar, and all else is at 0 K.", "An electron that might trap itself beside it wasn't sought. Only the nearest neighbours are listed, so longer bonds may be left out. HSE06 often makes so wide a gap too narrow, by a few tenths of an eV or, in the widest, by over 2 eV, so levels may lie further from one edge or both than is given, and one just inside the true gap may be missed. The edges' error also passes into the formation energies of charged states, and of those with a shallow or localised carrier.", "The remaining notes are on the crystal's structure and ground state.", "Tb is calculated as trivalent, with its 4f electrons held in the core, so their moment and levels are left out. Its PAW file is pslibrary's, regenerated with an added f projector that was set by agreement with VASP.", "Tb's filled 4f level can really lie above the anions' bands, and narrow the gap greatly.", "The gap in r²SCAN is usually too narrow, unless a real 4f level lies inside it."], "caution": "Some of these results are doubtful; see the notes after them.", "structure": {"cell": {"a": 3.489, "c": 13.017}, "sites": [["Rb", "2d", "1/3", "2/3", 0.2505], ["Tb", "1a", 0, 0, 0], ["Y", "1b", 0, 0, 0.5], ["O", "2d", "1/3", "2/3", 0.5877], ["O", "2d", "1/3", "2/3", 0.9112]], "relaxed_in": "r²SCAN", "starting_structure": "a calculated one from the Open Quantum Materials Database"}, "values": {"host_band_gap_eV": 5.31, "stable_charges": [0], "transition_levels": [], "formation_energy_with_fermi_level_at_valence_band_top_eV": {"0": 0.01}, "formation_energy_with_fermi_level_in_mid_gap_eV": 0.01, "growth_for_these_energies": {"favours_the_defect": "most", "chemical_potentials_from_elements_at_0_K_eV": {"Gd": -2.9, "Tb": -3.27}, "in_equilibrium_with": ["solid Rb₂GdYO₄ from OQMD"]}}, "ground_state": {"method": "r²SCAN", "program": "our DFT code", "energy_above_hull_meV_per_atom": 0, "magnetic_order_without_4f_moments": "none"}, "notes_on_the_results": {"notes": ["At a charge of 0, it has 6 O at 2.33 Å, where Tb had 6 O at 2.32 Å. At a charge of +1 the defect has the localised hole. 56% of its orbital is on one O, with 13% on another O nearby. The first O's 2 bonds to Tb, of 2.32 Å, lengthen by between 0.07 and 0.12 Å, its bond to Gd, of 2.33 Å, lengthens by 0.09 Å, and its 3 bonds to Rb, of 2.92 Å, lengthen by 0.02 Å.", "The following capture's numbers are only for information, and aren't settled, since the energy of one of its two charges isn't. At a charge of +1 the defect can capture an electron from the conduction-band bottom, which frees 4.84 eV. The atoms then move, by 2.4 amu^½ Å in mass-weighted distance, and give 0.80 eV to phonons, so the emission peaks at 4.04 eV. Of that relaxation, 0.37 eV is the correction for the cell's size, mostly for the ions' polarisation beyond it. The motion and its forces are only those within the cell. By the forces that set off that motion, the phonons' mean energy is 41 meV, and so the Huang–Rhys factor is 19. That makes the band 0.43 eV wide at half its height in the cold, and 0.53 eV at 300 K. The two states' parabolas cross 5.1 eV up, which is the classical barrier to capture without light. Any error in HSE06's gap passes into these energies.", "The 4f electrons of Gd are held in the core, so any band edge, level or trapping that they would bring is left out. But the competing phases have those electrons in the valence. So VASP repeated the finished supercell that way at a charge of 0, with the atoms held and seven more unpaired electrons, and likewise the ferromagnetic metal. That moved the formation energy by +0.30 eV at 0, which the energies here include. The change at 0 is taken to hold at a charge of +1 too, where Gd's own state is much the same. A real Tb ion may take a hole itself, and turn tetravalent, so a state or level that has holes on other atoms may not be real.", "A hole traps itself beside it by 0.47 eV, and in the perfect crystal by 0.50 eV, so the defect hardly binds it, and the energy and levels at a charge of +1 aren't counted.", "These numbers aren't settled, and are only for information. With the Fermi level at the valence-band top, the formation energy came out at −0.46 eV at a charge of +1. A localised carrier's energy is from an orbital of the distorted cell without it, and moves with its band edge from r²SCAN to HSE06. Counted from the valence-band top, the runs put the level (+1/0) at 0.47 eV."]}, "run_times": {"this_property": ["Our DFT code, r²SCAN single point (8 atoms, 98 k-points): 7 s on 4 vCPUs (Intel Xeon).", "Our DFT code, HSE06 single point with band energies (8 atoms, 54 k-points, bands at 2 k-points): 17 s on 16 vCPUs (AMD EPYC).", "Our DFT code, r²SCAN single point with band energies (8 atoms, 225 k-points, bands at 4 k-points): 11 s on 4 vCPUs (Intel Xeon).", "Our DFT code, r²SCAN DFPT Γ-point phonons, permittivity and Born charges with their ground state (8 atoms, 98 k-points, 128-point k-mesh for the field's response in a reduced basis, 576-point k-mesh for the sum of the electric susceptibility): 57 s on 16 vCPUs (AMD EPYC).", "pydefect, finite-size charge corrections, 16 runs: 2 to 5 s each on 4 vCPUs (AMD EPYC), summing to 40 s.", "Its runs, timed or not, include those on the perfect crystal, and any on an element, but not those behind its hull of competing phases."]}}